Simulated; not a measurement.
{"formula": "Sc2NiGe3", "space_group": "Cm", "property": "relaxed structure and formation energy", "method": {"name": "r²SCAN", "program": "dft", "known_error": "On alloys and other crystals with few anions or none in our tests, it missed measured formation enthalpies by 0.05 eV per atom and volumes by 1.5% on average. Its competing phases and elements may have used any of our builds. Put on one zero, their energies agreed within 0.13 meV per atom in nine of ten, but about one magnetic run in fifty ended in another state."}, "notes": ["A learned potential took the relaxation's first steps, and DFT finished it. No distortion of lower symmetry was looked for, except any that an order of spins or orbitals brings, so the crystal may be unstable against one.", "The hull is built from a list of measured and predicted phases of these elements, in the same method. Most of those were relaxed by a learned potential and then loosely by DFT, which in a few left the potential's cell as it was.", "In our tests the cohesive energies of 22 transition metals missed by 0.4 eV per atom on average, and a compound carries its elements' errors in proportion.", "The states at the Fermi level are averaged over about 0.1 eV.", "A label such as Sc1 counts that element's sites, in the structure's order.", "The formation energy is relative to hcp Sc (ferromagnetic in r²SCAN, unlike the real metal; the moments lower that metal by about 40 meV per Sc atom), ferromagnetic fcc Ni and diamond Ge.", "Our list of phases has no other structure of this formula, so none was compared."], "structure": {"cell": {"a": 9.999, "b": 4.028, "c": 6.504, "beta": 129.9}, "sites": [["Sc", "2a", 0, 0, 0], ["Sc", "2a", 0.1248, 0, 0.6111], ["Ni", "2a", 0.3885, 0, 0.5576], ["Ge", "2a", 0.4017, 0, 0.2025], ["Ge", "2a", 0.6767, 0, 0.9438], ["Ge", "2a", 0.7436, 0, 0.4301]], "relaxed_in": "r²SCAN", "before_relaxation": {"source": "a calculated one from the Alexandria database", "space_group": "Cm", "cell": {"a": 10.059, "b": 4.072, "c": 6.518, "beta": 129.68}, "sites": [["Sc", "2a", 0, 0, 0], ["Sc", "2a", 0.1255, 0, 0.6121], ["Ni", "2a", 0.3883, 0, 0.5595], ["Ge", "2a", 0.4038, 0, 0.2039], ["Ge", "2a", 0.6778, 0, 0.9454], ["Ge", "2a", 0.7435, 0, 0.4308]]}}, "values": {"formation_energy_eV_per_atom": -0.642, "energy_above_hull_meV_per_atom": 82, "cohesive_energy_eV_per_atom": 4.7, "band_gap_eV": 0.0, "states_at_fermi_level_per_eV_per_atom": 0.6, "unenhanced_sommerfeld_coefficient_mJ_per_K2_per_mol_of_atoms": 1.42, "density_g_per_cm3": 6.06, "volume_Å3_per_atom": 16.75, "magnetic_order": "none", "dimensions_of_bonding": 3, "is_polar": true, "nearest_neighbours_Å": {"Ni–Ge": 2.3, "Sc–Ge": 2.75}, "neighbours": {"Sc1": "9 Ge at 2.85 to 3.33 Å, 3 Ni (2 at 3.08 and 1 at 3.19 Å) and 4 Sc (1 at 3.32, 1 at 3.46 and 2 at 3.51 Å)", "Sc2": "8 Ge at 2.75 to 3.19 Å, 3 Ni (1 at 2.87 and 2 at 2.95 Å) and 4 Sc (1 at 3.32, 1 at 3.46 and 2 at 3.51 Å)", "Ni": "4 Ge (2 at 2.30, 1 at 2.31 and 1 at 2.40 Å) and 6 Sc at 2.87 to 3.19 Å", "Ge1": "1 Ni at 2.40 Å, 3 Ge (2 at 2.66 and 1 at 2.72 Å) and 6 Sc (5 at 2.90 to 2.97 and 1 at 3.33 Å)", "Ge2": "1 Ni at 2.31 Å, 3 Ge (2 at 2.66 and 1 at 2.78 Å) and 5 Sc (2 at 2.75, 2 at 2.85 and 1 at 3.01 Å)", "Ge3": "2 Ni at 2.30 Å (122° apart), 2 Ge at 2.72 and 2.78 Å and 6 Sc at 2.85 to 3.19 Å"}, "lowest_mixture_of_other_formulas": [{"formula": "Sc3Ni2Ge4", "space_group": "C2/m", "share_of_atoms": 0.75, "formation_energy_eV_per_atom": -0.767, "structure_is_from": "Alexandria"}, {"formula": "ScGe", "space_group": "Cmcm", "share_of_atoms": 0.167, "formation_energy_eV_per_atom": -0.895, "structure_is_from": "the Materials Project"}, {"formula": "Ge", "share_of_atoms": 0.083}], "energy_above_that_mixture_meV_per_atom": 82}, "notes_on_the_results": {"notes": ["No lower state came from starting with parallel or opposed spins."]}, "run_times": {"relaxation_and_ground_state": ["The learned potential PET-OMat, first guess at the structure, which DFT may not use (6 atoms): 13 s on 4 vCPUs (Intel Xeon).", "r²SCAN single point, 6 runs (6 atoms): from 9 s (96 k-points, spin-polarised) to 30 s (1,008 k-points) on 4 vCPUs (AMD EPYC), summing to 2.0 min.", "r²SCAN single point, 4 runs (12 atoms, 180 k-points, spin-polarised, light settings): 15 to 24 s each on 16 vCPUs (AMD EPYC), summing to 73 s.", "r²SCAN relaxation (6 atoms, 360 k-points, 6 steps): 13 s on 16 vCPUs (AMD EPYC).", "r²SCAN single point with band energies (6 atoms, 450 k-points, bands at 596 k-points): 15 s on 16 vCPUs (AMD EPYC).", "Together these used 36 vCPU-minutes."]}}